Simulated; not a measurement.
{"formula": "CuCrTeO6", "space_group": "P4_2nm", "property": "lattice thermal conductivity", "of": {"temperature_K": 600}, "method": {"name": "the phonons' Boltzmann equation with three-phonon, four-phonon and isotope scattering but none by electrons or spins, and wave-like tunnelling between branches, on forces from r²SCAN", "program": "The DFT code, phono3py 4.13 and FourPhonon 1.3, with our own scripts for the force constants", "known_error": "In our test on six metals, against the lattice's part in published calculations that have the electrons' scattering, three came within 15% and three were about 2 to 4 times too high, and four carbides and nitrides that we checked for their high values were 4 to 9 times too high."}, "notes": ["The crystal is taken as perfectly ordered, and any mixing of its elements on one kind of site, as in a solid solution, would usually lower the conductivity, and greatly if their masses differ widely.", "The conductivity is a mean over directions, for the perfect lattice as it is at 0 K, whether or not that survives to this temperature.", "The force constants were fitted to the forces in 78 randomly displaced supercells, without the long-range forces of Born charges, which need a gap.", "The forces are those of the ferrimagnetic state that was calculated, at 0 K. Heat that the spins carry is left out, and so is their scattering of phonons. That scattering would lower the lattice's part, above all where the spins are disordered.", "In r²SCAN the crystal has no gap, or one of under 0.1 eV. Heat that electrons carry, which is most of a good metal's, is left out, and so is their scattering of phonons. In our test, InAs, InSb and black phosphorus, whose calculated gaps are under 0.1 eV, came within 13% of their measured conductivities. Cu, TiC and θ-TaN came within 15% of the lattice's part in published calculations that have that scattering, but W was 4 times as high. Al was about 2 to 3.5 times as high as published even without it. TiN, HfN, TaC and NbC, which were checked for their high values, were 4 to 9 times as high as published lattice parts.", "The strongest bonds set the cubic forces' share, which says little of a loosely held atom.", "The carriers' medians are weighted by the heat that each mode carries, and that of the free path needn't be the product of the other two. These medians follow whichever modes still carry the heat, so more scattering can raise them.", "Branches are counted from the lowest at each wavevector.", "The phonons' mesh has 405 wavevectors, and a listed mode's share of the heat is that of all its equivalent wavevectors together. The modes nearest Γ also stand for the longer waves that the mesh misses, so their shares, and those of the lowest frequencies, depend on the mesh.", "Tunnelling between branches is in the conductivity, and is left out of the shares of the heat and of the medians.", "An element's sites are numbered in the order in which the structure lists them.", "The heat capacity and the diffusivity too are the vibrations' alone.", "The supercells' electrons are smeared by 0.2 eV, which weakens any anomaly that comes from the Fermi surface.", "Wavevectors q are in the reciprocal axes of the conventional cell.", "The values leave out spin–orbit coupling.", "The remaining notes are on the crystal's structure and ground state.", "r²SCAN binds monovalent Cu in oxides too weakly against divalent Cu and the metal, by about 0.1 eV for each Cu atom in our test against measurement. So it makes Cu₂O unstable against CuO and Cu, though the real one is stable.", "Without a U, r²SCAN can turn an insulating oxide or halide with moments into a metal.", "r²SCAN can give a metal moments that are too large, or that the real one lacks, and can choose the wrong order."], "values": {"conductivity_W_per_m_K": 5.7, "conductivity_by_axis_W_per_m_K": {"a": 5.4, "b": 5.4, "c": 6.3}, "isotopically_pure_conductivity_W_per_m_K": 5.8, "conductivity_in_100_nm_grains_W_per_m_K": 4.6, "conductivity_by_axis_within_one_100_nm_grain_W_per_m_K": {"a": 4.5, "b": 4.5, "c": 4.8}, "frequency_below_which_heat_is_carried_in_100_nm_grains_cm-1": {"50%": 106, "90%": 233}, "percent_of_heat_by_the_lowest_three_branches_in_100_nm_grains": 62, "lattice_thermal_diffusivity_mm2_per_s": 1.6, "isochoric_heat_capacity_MJ_per_m3_K": 3.69, "heat_carriers": {"median_free_path_nm": 16, "median_speed_km_per_s": 3.8, "median_lifetime_ps": 3.8, "percent_of_heat_capacity_that_carries_half_the_heat": 1.1}, "frequency_below_which_heat_is_carried_cm-1": {"50%": 96, "90%": 211}, "percent_of_heat_by_frequency_cm-1": {"0 to 50": 17, "50 to 100": 36, "100 to 150": 28, "150 to 200": 9, "200 to 250": 4, "250 to 300": 3, "over 300": 3}, "percent_of_heat_by_branch": {"1": 31, "2": 20, "3": 17, "4": 4, "5": 3, "6": 8, "7 to 54": 17}, "modes_that_carry_the_most_heat": [{"branch": 1, "at": "q = (1/9, 0, 0)", "equivalent_wavevectors": 4, "frequency_cm-1": 33, "speed_km_per_s": 4.0, "lifetime_ps": 27, "percent_of_heat": 3.6}, {"branch": 3, "at": "q = (0, 0, 1/5)", "equivalent_wavevectors": 2, "frequency_cm-1": 62, "speed_km_per_s": 8.2, "lifetime_ps": 14, "percent_of_heat": 3.4}, {"branch": 3, "at": "q = (1/9, 0, 1/5)", "equivalent_wavevectors": 8, "frequency_cm-1": 81, "speed_km_per_s": 7.2, "lifetime_ps": 4.3, "percent_of_heat": 3.0}, {"branch": 1, "at": "q = (1/9, 0, 1/5)", "equivalent_wavevectors": 8, "frequency_cm-1": 42, "speed_km_per_s": 3.8, "lifetime_ps": 15, "percent_of_heat": 3.0}, {"branch": 3, "at": "q = (1/9, 0, 0)", "equivalent_wavevectors": 4, "frequency_cm-1": 51, "speed_km_per_s": 6.1, "lifetime_ps": 8.2, "percent_of_heat": 2.5}, {"branch": 2, "at": "q = (0, 0, 1/5)", "equivalent_wavevectors": 2, "frequency_cm-1": 30, "speed_km_per_s": 4.0, "lifetime_ps": 36, "percent_of_heat": 2.1}, {"branch": 1, "at": "q = (0, 0, 1/5)", "equivalent_wavevectors": 2, "frequency_cm-1": 30, "speed_km_per_s": 4.0, "lifetime_ps": 36, "percent_of_heat": 2.1}, {"branch": 1, "at": "q = (2/9, 1/9, 1/5)", "equivalent_wavevectors": 16, "frequency_cm-1": 66, "speed_km_per_s": 4.2, "lifetime_ps": 5.8, "percent_of_heat": 2.1}], "heat_capacity_weighted_anharmonic_linewidth_percent_of_frequency": 3.0, "cubic_forces_at_classical_thermal_displacements_percent_of_harmonic": 22, "four_phonon_percent_of_heat_carrying_phonons_scattering": 11, "tunnelling_percent_of_conductivity": 10}, "structure": {"cell": {"a": 4.536, "c": 9.013}, "sites": [["Cu", "2a", 0, 0, 0], ["Cr", "2a", 0, 0, 0.3315], ["Te", "2a", 0, 0, 0.6659], ["O", "4c", 0.191, 0.191, 0.5003], ["O", "4c", 0.1978, 0.1978, 0.827], ["O", "4c", 0.199, 0.199, 0.1691]], "relaxed_in": "r²SCAN", "starting_structure": "a calculated one from the Alexandria database"}, "ground_state": {"method": "r²SCAN", "program": "dft", "energy_above_hull_meV_per_atom": 20, "magnetic_order": "ferrimagnetic"}, "notes_on_the_results": {"notes": ["The conductivity would be 12% higher without four-phonon scattering, and unchanged in the relaxation-time approximation.", "Our own correction for the longest sound waves, which phono3py's mesh samples poorly, gives 11% of the conductivity.", "The grains' walls are taken to scatter every phonon. The conductivity in grains includes 0.57 W/(m K) of tunnelling, which was calculated again with the walls' scattering added to the modes' widths. The values by axis within one grain include tunnelling.", "Tunnelling isn't calculated again for the mean values without four-phonon scattering and with one isotope of each element, but is held at 0.56 W/(m K).", "By the fitted force constants, the lowest optical mode at Γ is 76 cm⁻¹, moving the atoms mostly perpendicular to c, with 100% of its kinetic energy on O (40% on O3 and 31% on O2); and the lowest mode of the waves that double the cell, at Z, is 71 cm⁻¹, moving the atoms mostly perpendicular to c, with 43% of its kinetic energy on Te, 25% on O, 17% on Cu and 15% on Cr. A mode can be low because its atoms are heavy, so these shares needn't show which atom is held most loosely. But a separate calculation by frozen waves gave 56 cm⁻¹ for the lowest optical mode at Γ. So at least one of the two calculations is off there, and the conductivity may be too.", "A separate calculation of its harmonic spectrum, by frozen waves, found no imaginary mode at its own wavevectors."]}, "run_times": {"this_property": ["Drawing of randomly displaced supercells: 3 s on 4 vCPUs (AMD EPYC).", "r²SCAN single point, 82 runs (spin-polarised): from 39 s (54 atoms, 36 k-points) to 6.2 min (90 atoms, 4×4×4 k-mesh) on 16 vCPUs (AMD EPYC), summing to 3.0 h.", "phono3py and FourPhonon, phonon Boltzmann transport with three-phonon scattering and randomly sampled four-phonon processes, after a fit of force constants to given forces (18 atoms, 405 three-phonon q-points): 2.4 min on 16 vCPUs (AMD EPYC).", "Together these used 48 vCPU-hours."]}}